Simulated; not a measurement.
{"formula": "La12Co6Ge", "space_group": "Im-3", "property": "magnetic ground state among collinear orders", "method": {"name": "r²SCAN", "program": "dft", "known_error": "On metals of V to Ni other than oxides and halides in our tests, it told rightly whether a magnet has a net moment or is an antiferromagnet in 82 of 96, made strong magnets' net moments 14% too large on average, and gave moments to 13 of 22 that have no magnetic order. Its competing phases and elements may have used any of our builds. Put on one zero, their energies agreed within 0.13 meV per atom in nine of ten, but about one magnetic run in fifty ended in another state."}, "notes": ["The moments are spins alone, and a site's is that within a sphere whose radius is about 0.4 of its atom's shortest bond.", "Moments that are too large can reverse the polarisation's sign, as they do in iron.", "r²SCAN puts the magnetic metals Cr, Fe and Co too low in energy beside many of their compounds, so one that has been made can seem unstable, most of all where that element is among its competing phases.", "In our tests r²SCAN made most magnetic metals' net moments too large, a few by over half. A weak moment can be several times too large, and even a large one may not be real."], "caution": "Some of these results are doubtful; see the notes after them.", "structure": {"cell": {"a": 10.121}, "sites": [["La", "24g", 0, 0.1901, 0.3073], ["Co", "12e", 0.1122, 0, 0.5], ["Ge", "2a", 0, 0, 0]], "relaxed_in": "r²SCAN", "starting_structure": "a calculated one from the Alexandria database"}, "values": {"magnetic_order": "ferrimagnetic", "kind_of_order_is_decided_in_this_method": false, "net_moment_μB_per_formula_unit": 0.6, "magnetisation_T": 0.013, "site_moments_μB": {"La": [0.0, -0.08], "Co": [0.91, 0.84, -0.94]}, "spin_polarisation_at_fermi_level_percent": -3, "list_of_orders": [{"order": "the ground state's order (spins opposed in 2/3 of the Co–Co pairs at 4.09 Å and 2/3 at 6.50 Å)", "energy_meV_per_magnetic_atom": -15.4}, {"order": "spins opposed in 1/3 of the Co–Co pairs at 4.09 Å and 2/3 at 6.50 Å", "energy_meV_per_magnetic_atom": -13.5}, {"order": "spins opposed in all of the Co–Co pairs at 4.09 Å and half at 6.50 Å (0.9 μB on only 2/3 of the Co)", "energy_meV_per_magnetic_atom": -3.1}, {"order": "spins opposed in all of the Co–Co pairs at 4.09 Å and none at 6.50 Å", "energy_meV_per_magnetic_atom": -0.5}, {"order": "parallel spins", "energy_meV_per_magnetic_atom": 0}]}, "ground_state": {"method": "r²SCAN", "program": "dft", "energy_above_hull_meV_per_atom": 93}, "notes_on_the_results": {"notes": ["By their coarse meshes of k-points, the list's energies can be several meV off.", "The polarisation is averaged over about 0.1 eV, and is negative since it favours the minority spin.", "The magnetic order is undecided, since the lowest states are too close to rank with confidence. One of them has opposed spins and no net moment, and the values are for another. Spins are parallel out to 2.27 Å, and opposed in 2/3 of the Co–Co pairs at 4.09 Å.", "This is the lowest state found from ten collinear starts. The list's distances and energies, per Co, are from rougher runs with fewer k-points, on the structure relaxed from parallel spins. With the full k-points, and relaxed only where that promised a gain, this state lies 15.2 meV per Co below parallel spins. Relaxing this order promised next to no gain, so its structure is the one to which the parallel start relaxed. The list leaves out the state without moments, which lies at +24.", "By our own fit to the orders' energies, the couplings compete. So a non-collinear order, which this search leaves out, is likely to be lower."]}}